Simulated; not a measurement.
{"formula": "C7H11Cl4N2Sb", "space_group": "C2/c", "property": "orbital make-up of the electronic states", "method": {"name": "r²SCAN+rVV10, with Löwdin's projections of the states", "program": "our DFT code", "known_error": "In our tests on 61 crystals, our DFT code and VASP agreed within 0.05 eV on a centre and 1 point on a share nine times in ten, but another choice of orbitals often changes a share by 10 to 60% of itself, and typically moves a centre by 0.1 eV, or by 0.3 for an early metal's d and 0.7 for a metal's p."}, "notes": ["Our DFT code projects the states on free atoms' orbitals, made orthogonal by Löwdin's method, and our own script averages over energy, so counts and shares are approximate.", "A shell's centre is the mean energy of the middle 80% of its filled states, over all its element's atoms, and its marks are the means around their 10% and 90% points. Its count includes its share of the bonds, so a formally empty shell has one too.", "Energies are from the valence-band top, and states are counted down to −12 eV, or −17 for Sb 5s. A shell may have gaps between its marks, so its centre is a mean and needn't be a level. Weight in a distant band can pull a mark far out, and the centre too.", "The shares of the highest filled and the lowest empty state are means over any states that are degenerate with them. Those within 0.3 eV can differ, since a flatter band nearby can outweigh that state.", "The rest of the states lies in shells that aren't named, such as most elements' outer s, or in no orbital, as between the atoms.", "These states are calculated without spin–orbit coupling, which would split Sb 5p.", "The remaining notes are on the crystal's structure and ground state.", "The gap in r²SCAN+rVV10 is typically 20 to 30% too narrow, by our tests."], "caution": "Some of these results are doubtful; see the notes after them.", "structure": {"cell": {"a": 13.503, "b": 14.91, "c": 7.279, "beta": 123.43}, "sites": [["N", "4e", 0, 0.1267, 0.25], ["N", "4e", 0, 0.8514, 0.25], ["H", "4e", 0, 0.1951, 0.25], ["H", "8f", 0.0887, 0.2691, 0.7993], ["H", "8f", 0.1246, 0.1855, 0.6732], ["H", "8f", 0.1702, 0.1231, 0.3162], ["H", "8f", 0.1788, 0.0414, 0.8185], ["H", "8f", 0.1823, 0.1786, 0.9582], ["Sb", "4e", 0, 0.4315, 0.25], ["C", "4e", 0, 0.9412, 0.25], ["C", "8f", 0.0967, 0.0824, 0.2873], ["C", "8f", 0.0996, 0.009, 0.7884], ["C", "8f", 0.1048, 0.198, 0.7978], ["Cl", "8f", 0.1275, 0.3156, 0.2415], ["Cl", "8f", 0.1407, 0.4317, 0.6867]], "relaxed_in": "r²SCAN+rVV10", "starting_structure": "a measured one from the Crystallography Open Database"}, "values": {"filled_shells": {"N 2p": {"electrons_per_atom": 3.2, "centre_eV": -5.79, "lower_mark_eV": -10.2, "upper_mark_eV": -0.4}, "H 1s": {"electrons_per_atom": 0.6, "centre_eV": -5.79, "lower_mark_eV": -9.9, "upper_mark_eV": -3.3}, "Sb 5s": {"electrons_per_atom": 1.9, "centre_eV": -7.11, "lower_mark_eV": -12.5, "upper_mark_eV": -0.3}, "Sb 5p": {"electrons_per_atom": 1.6, "centre_eV": -3.84, "lower_mark_eV": -4.3, "upper_mark_eV": -2.7}, "C 2p": {"electrons_per_atom": 2.8, "centre_eV": -5.28, "lower_mark_eV": -9.1, "upper_mark_eV": -2.0}, "Cl 3p": {"electrons_per_atom": 5.5, "centre_eV": -2.27, "lower_mark_eV": -4.1, "upper_mark_eV": -1.2}}, "shares_within_0.3_eV_of_the_valence_band_top_percent": {"N 2p": 38, "C 2p": 24, "Cl 3p": 22, "H 1s": 8, "Sb 5s": 6, "Sb 5p": 1, "the rest": 1}, "shares_within_0.3_eV_of_the_conduction_band_bottom_percent": {"C 2p": 42, "Sb 5p": 22, "N 2p": 20, "Cl 3p": 7, "H 1s": 3, "the rest": 7}, "shares_of_the_highest_filled_state_percent": {"N 2p": 43, "C 2p": 33, "Cl 3p": 11, "H 1s": 9, "Sb 5s": 3, "the rest": 1}, "shares_of_the_lowest_empty_state_percent": {"C 2p": 56, "N 2p": 32, "H 1s": 4, "Sb 5p": 2, "Cl 3p": 1, "the rest": 5}}, "ground_state": {"method": "r²SCAN+rVV10", "program": "our DFT code", "energy_above_hull_meV_per_atom": 148, "magnetic_order": "none"}, "notes_on_the_results": {"notes": ["What a shell has below the lowest energy that is counted, as in the 2s bands of N, O and F, is left out, so its count can be short. That limit may run through a band here, so the marks and centres of N 2p may depend on it.", "The remaining notes are on the crystal's structure and ground state.", "Its volume ends 6% smaller than in the measured structure from which it began. The calculation leaves out thermal and zero-point expansion."]}, "run_times": {"this_property": ["Our DFT code, r²SCAN+rVV10 single point with density of states (50 atoms, 36 k-points, 441-point k-mesh for the density of states): 85 s on 16 vCPUs (AMD EPYC)."]}}